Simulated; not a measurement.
{"formula": "Ca3SbP", "space_group": "Cmcm", "property": "effective masses", "method": {"name": "r²SCAN+rVV10 without spin–orbit coupling or phonons, as the bare bands' conductivity masses, averaged over each edge's carriers at 300 K", "program": "The DFT code and BoltzTraP2 26.3.1", "known_error": "In our tests against HSE06 with spin–orbit coupling, r²SCAN's mean masses were 8% off for the electrons of 12 semiconductors and 13% off for the holes of nine, which were mostly too light."}, "notes": ["A carrier's mass is the harmonic mean over directions.", "The distance to the next band is the least at one k-point, among the states within 0.1 eV of the edge.", "Spin–orbit coupling on its heavy atoms can change the masses markedly.", "Coordinates of k are in the reciprocal axes of the conventional cell.", "The remaining notes are on the crystal's structure and ground state.", "Without spin–orbit coupling, a narrow gap in r²SCAN+rVV10 of a compound of Sb, Te, Hg or Tl can be too wide as well as too narrow."], "caution": "Some of these results are doubtful; see the notes after them.", "values": {"electron_mass_mₑ": 0.57, "electron_masses_by_direction_mₑ": {"along b": 0.54, "along c": 0.55, "along a": 0.64}, "electron_density_of_states_mass_mₑ": 0.53, "effective_density_of_conduction_states_at_300_K_per_cm3": 9.7e+18, "conduction_bottom_at": "Γ", "distance_to_the_next_conduction_band_eV": 0.87, "hole_mass_mₑ": 0.51, "hole_masses_by_direction_mₑ": {"along a": 0.17, "along c": 18, "along b": 21}, "hole_density_of_states_mass_mₑ": 2.8, "effective_density_of_valence_states_at_300_K_per_cm3": 1.2e+20, "valence_top_at": "zone-boundary point k = (0, 1, 0)", "distance_to_the_next_valence_band_eV": 0.0}, "structure": {"cell": {"a": 4.317, "b": 13.891, "c": 9.914}, "sites": [["Ca", "4c", 0, 0.0904, 0.25], ["Ca", "8f", 0, 0.3656, 0.0567], ["Sb", "4c", 0, 0.7503, 0.25], ["P", "4a", 0, 0, 0]], "relaxed_in": "r²SCAN+rVV10", "starting_structure": "a calculated one from the Alexandria database"}, "ground_state": {"method": "r²SCAN+rVV10", "program": "dft", "energy_above_hull_meV_per_atom": 29, "magnetic_order": "none"}, "notes_on_the_results": {"notes": ["HSE06 puts the valence top near k = (0, 0.67, 0), so the holes' masses may differ from these.", "The remaining notes are on the crystal's structure and ground state.", "The crystal lies 29 meV per atom above another structure of this formula, one from Alexandria in space group Pnma."]}, "run_times": {"this_property": ["r²SCAN+rVV10 single point with band energies, 6 runs (10 atoms, 96 k-points): from 7 s (bands at 243 k-points) to 29 s (bands at 320 k-points) on 16 vCPUs, summing to 88 s.", "BoltzTraP2, band interpolation and Boltzmann transport (10 atoms, 5 bands, 706 irreducible k-points): 25 s on 4 vCPUs (Intel Xeon).", "Together these used 25 vCPU-minutes."]}}